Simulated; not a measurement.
{"step": "Ru(chd)(CO)3* → Ru(chd)(CO)2* + CO*", "covered_by": "H*, 20 in the cell, or 11.8 a nm²", "abbreviations": {"chd": "1,3-cyclohexadiene, C6H8"}, "face": "Ru(10-15)", "about": "Part of a network of reactions for the thermal atomic layer deposition of Ru on itself. The slab was cut from the crystal at rev-vdW-DF2's lattice (a = 2.711, c = 4.276 Å), and is 7.2 Å thick, with its lowest 50% of atoms held. It has narrow (0001) terraces, between steps of both close-packed sorts. In rev-vdW-DF2's tests of this slab with Cl, CO and an adatom, a finer k-mesh than the energies' moved an energy of adsorption by up to 0.01 eV (0.6%), a wider cell (where the site was the same) by 0.01 eV (0.6%), and more held layers by 0.13 eV (7.0%), where the percentages are of those energies' mean size.", "method": "Plane-wave PAW DFT in our DFT code. rev-vdW-DF2 made the structures and vibrations, from starts that learned potentials proposed, and r²SCAN+rVV10, optB88-vdW and RPBE are single points on those structures. optB88-vdW is close kin to rev-vdW-DF2, so their agreement shows little. RPBE has no dispersion, so it binds large fragments too weakly, to the slab and to each other. A star marks what is adsorbed. Energies are electronic, with no zero-point energy unless they say so. PET-MAD ran with D3 dispersion. The slab is Ru100, with its lowest 50 atoms held, in a cell of 1.69 nm² by 25 Å, with a dipole correction. Its k-mesh is 2×2 shifted for structures and 2×2 shifted for energies, which are extrapolated from a Gaussian smearing of 0.2 eV. Each energy had a search for lower electronic states. rev-vdW-DF2's also tested for a magnet, and the other methods have spin only where it found one. In a bond or a structure the slab's atoms are marked (s) and the layer's (l), and z is from the slab's highest atom under the layer alone. Atoms count as bonded within 1.22 times the sum of their covalent radii plus 0.1 Å, and hollows of different stacking aren't told apart. Wavenumbers are with the slab held still, so by the reduced mass the stretch of a bond to one of its atoms is too low, by up to about half where that atom is much the lighter. The layer is held still too, so the stretch of a heavy atom's bond to one of its light atoms can be several times too low. The layer's copies are spectators, and whatever the equation names is added to them. Every structure has that same count, which stay whole on the slab but are arranged anew, and its energy is taken against the layer alone, as its own search arranged it, which needn't be the lowest way. What is added can squeeze the spectators into the rest of a small cell, which can cost more than on a wide face at this coverage. Only a metal atom that is added, bare or in a complex, may bond to spectators, and not if one of its ligands is their like. Any other bond to one counts as another species, and so as another step. Whether such a layer would form, or last at a process's temperature, isn't tested here. Each reactant and product is at its lowest found, in a cell of its own with the whole layer. But Ru(chd)(CO)3* was sought by landing the free molecule, so a lower form may lie behind a barrier. A path may pass through such a form, and the values still count from the given one.", "the_layer_alone_in_rev-vdW-DF2": {"copies_by_their_bonds": {"H to 3 Ru": 10, "H to 2 Ru": 10}}, "search": "The learned potential PET-MAD began 18 scans and 40 guesses with the bonds half made, tried tops in 64 further arrangements of the spectators, and refined the lowest. A further search put DFT's top on the clean face among the spectators. DFT tried only the lowest few paths, and a lower one may exist. Moves between sites, of the spectators too, are taken to be faster than the step.", "known_errors": ["Against 15 barriers of small molecules on Ru, Rh, Ir and NiAl, derived from measurements (three are those of functionals that match molecular beams, one of them RPBE), the mean absolute error was 0.41 eV (46% of the mean size) in rev-vdW-DF2, 0.50 (55%) in r²SCAN+rVV10, 0.35 (39%) in optB88-vdW and 0.16 (18%) in RPBE. On average rev-vdW-DF2 put the 7 from the gas 0.56 eV (77%) too low, the 5 splittings on the surface 0.29 eV (31%) too low and the 3 recombinations 0.28 eV (22%) too high. In rev-vdW-DF2, 29 differences between them of over 0.2 eV (0.87 on average) were 58% off, and 86% had the right sign. So rev-vdW-DF2 missed our pass mark (0.2 eV and 25%, with differences under 50% off and 85% right in sign). RPBE met it. Trends between faces are barely tested. No measured case had a halogen, a precursor or a large ligand, or was on Mo or a silicide.", "In all 26 whole reactions that were checked against tabulated enthalpies (of metal halides, carbonyls and RuO₄), all four methods put the way from the gaseous precursor to the film too far uphill, by a mean 1.6 to 1.9 eV a molecule (47% to 57% of the mean size). Their spread doesn't show this error, and how it's shared among the steps is unknown.", "That check is of clean faces. Among spectators only two values were checked, water's binding among O on Ru and CO's barrier to burning among O on Rh (with 0.44 of a layer, against the measured 0.5), and the mean absolute error was 0.18 eV (20% of the mean size) in rev-vdW-DF2, 0.33 (37%) in r²SCAN+rVV10, 0.18 (21%) in optB88-vdW and 0.27 (30%) in RPBE. These are too few for a pass.", "A lower arrangement may exist. A fragment that is no step's reactant has seldom had such a start.", "Of 161 random states and tops on covered faces, a search twice as long from another seed found one lower by over 0.1 eV for 29 (18%), by 1.12 eV at most, and only a higher one for 25. It found one for 1 of the 2 that had none.", "In 14 random cases with no spin in the narrower cells, VASP's r²SCAN+rVV10 gave the saddles' heights over their two ends within 0.008 eV of this program's on average (1.0% of their mean size), and 0.04 eV at worst."], "outcome": "On the lowest proposed path DFT found no saddle, and its start relaxed straight to the products. The top is no stationary point: DFT relaxed it with its reacting coordinates held where PET-MAD's path was highest, and with springs on any other bond within the adsorbate that was about to part.", "top_above_the_reactants_eV": {"covered": {"rev-vdW-DF2": -0.09, "r²SCAN+rVV10": -0.2, "RPBE": 0.01}}, "top_above_the_free_molecule_eV": {"covered": {"rev-vdW-DF2": -2.49, "r²SCAN+rVV10": -3.08, "optB88-vdW": -2.24, "RPBE": 0.66, "range": "3.74 eV, 177% of their mean size (0.84 eV without RPBE)", "signs": "differ, but only by RPBE's"}}, "entrance": "PET-MAD pressed the molecule through the layer onto the slab and lifted it off in several ways, and DFT relaxed only the highest point of the lowest one or two, with the height of its centre held and springs that keep its bonds from stretching far, which can raise it. A point whose layer then moved by over 0.8 Å is passed over, so the easiest way in may be lower. It lay 3.1 Å from the slab, and at -0.45 eV against the free molecule in rev-vdW-DF2. So no clear barrier over the gas was seen, but the potential may hide one further in.", "rates": {"about": "By transition-state theory, at kT/h over the highest in free energy of the top and the two sides, with no tunnelling, diffusion or count of equivalent paths. Where two fragments meet, a constant is per site, and is to be multiplied by both coverages. The adsorbate's atoms vibrate harmonically on a rigid slab, with imaginary modes and those under 50 cm⁻¹ raised to that, which understates the entropy of what is loosely bound. They leave out the layer's own vibrations and the entropy of its arrangements. The products apart have no energy here, so no rise to them is counted.", "°C": [200, 300, 400], "forward": "In every method its free energy only falls, so it's at the theory's ceiling of kT/h, about 1e13 per s.", "from_the_gas": {"about": "Of an ideal gas that is trapped at every collision, and then either leaves or takes this step, on 15 sites a nm². It assumes a free way to where the path begins, which may be a ready hole in the layer, so the real chance may be orders of magnitude lower.", "collisions_per_site_and_s_at_10_Pa": [5000.0, 4500.0, 4200.0], "log10_chance_per_collision_if_the_way_in_is_free": {"rev-vdW-DF2": [0.0, 0.0, 0.0], "r²SCAN+rVV10": [0.0, 0.0, 0.0], "optB88-vdW": [0.0, 0.0, 0.0], "RPBE": [-15.4, -14.0, -13.0], "range": [15.4, 14.0, 13.0], "range_without_RPBE": [0.0, 0.0, 0.0]}}}, "in_rev-vdW-DF2": {"apart": {"Ru(chd)(CO)3*": "Ru to 3 Ru; C to 2 Ru (×2); O to 2 Ru; C to 3 Ru; O to 1 Ru"}, "along_the_path": {"top": {"eV_against_the_top_on_the_structures_mesh": 0.0, "parting_Ru1–C20_Å": 2.34, "bonded": "Ru to 3 Ru; C to 3 Ru; O to 2 Ru; C to 1 Ru; C to 2 Ru"}, "after": {"eV_against_the_top_on_the_structures_mesh": -0.72, "parting_Ru1–C20_Å": 3.79, "bonded": "Ru to 5 Ru; C to 3 Ru (×2); O to 2 Ru; O to 1 Ru; C to 1 Ru"}}, "at_the_top": {"bonds_to_the_slab_Å": {"Ru1–Ru(s)": [2.85, 2.9, 2.92], "C16–Ru(s)": [2.06, 2.09, 2.33], "O17–Ru(s)": [2.16, 2.24], "C18–Ru(s)": [2.01], "C20–Ru(s)": [2.07, 2.1]}, "own_bonds_Å": {"Ru1–C2": 2.22, "Ru1–C4": 2.2, "C2–C4": 1.42, "Ru1–C6": 2.27, "C4–C6": 1.42, "C6–C8": 1.5, "C8–C11": 1.53, "Ru1–C14": 2.31, "C2–C14": 1.43, "C11–C14": 1.5, "Ru1–C16": 2.12, "C16–O17": 1.31, "Ru1–C18": 2.06, "C18–O19": 1.22, "Ru1–C20": 2.34, "C20–O21": 1.2}, "bader_charge_e": -1.09, "bader_charges_e": {"Ru1": 0.6, "C2": -0.08, "C4": -0.08, "C6": -0.09, "C8": 0.05, "C11": 0.06, "C14": -0.09, "C16": 0.2, "O17": -1.03, "C18": 0.58, "O19": -1.09, "C20": 0.6, "O21": -1.07}, "work_function_eV": {"the_layer_alone": 5.53, "with_it": 4.85}, "wavenumbers_cm-1": "70i 54 76 97 112 118 152 160 184 199 214 221 248 269 291 293 322 330 340 344 367 407 427 454 466 517 532 546 591 773 818 849 865 883 937 950 986 997 1011 1072 1103 1112 1134 1168 1213 1260 1306 1330 1392 1405 1425 1445 1453 1563 1675 2903 2922 2988 2997 3023 3087 3099 3111", "to_the_nearest_spectators_Å": ["H9–H(l) 2.10", "H7–H(l) 2.29", "H7–H(l) 2.43"]}}, "notes": ["Ru(chd)(CO)3* is bound differently on the clean face (Ru to 3 Ru; C to 1 Ru (×2); C to 2 Ru (×2); O to 1 Ru (×2)), so the two faces' values are of unlike states.", "Where a top lies below the reactants or the products, the barrier is only the rise to the higher of those.", "In RPBE the reactant lies above the free molecule at this structure, so barriers and rates from that state mean little there."], "doubts": ["Some of these results are doubtful; see the notes after them."], "notes_on_the_results": {"doubts": ["In rev-vdW-DF2 3 of 6 starts of Ru(chd)(CO)3* didn't stay as they were. The lowest of those became Ru(chd)(CO)2* + CO*, 0.78 eV below the given state, which may be short-lived.", "In rev-vdW-DF2 1 of 5 starts of Ru(chd)(CO)3* on the clean face didn't stay as they were. The lowest of those became Ru(chd)(CO)2* + CO*, 0.67 eV below the given state, which may be short-lived.", "On PET-MAD 11 of 64 starts of Ru(chd)(CO)3* on the clean face broke up, so it may split as it lands. Its state is only the lowest that stayed whole."]}, "run_times": ["a search for a fragment's layers with the learned potential PET-MAD (140 atoms): 1,670 s on 16 vCPUs (AMD EPYC).", "anneals by molecular dynamics, and relaxations with a learned potential, and not DFT (120 atoms): 63 s on one shared H100.", "relaxations with a learned potential, and not DFT (120 atoms): 1 s on one shared H100.", "rev-vdW-DF2 relaxation of a slab in our DFT code, 4 runs (120 atoms): 158 to 213 s each on 16 vCPUs (AMD EPYC).", "rev-vdW-DF2 single point on a slab in our DFT code, with a search for lower electronic states, 4 runs (120 to 141 atoms): 68 to 840 s each on 16 vCPUs (AMD EPYC).", "a search for a fragment's poses with the learned potential PET-MAD (121 atoms): 1,047 s on 16 vCPUs (AMD EPYC).", "a search for a step's saddles with the learned potential PET-MAD, 3 runs (121 to 141 atoms): 1,273 to 2,947 s each on 16 vCPUs (AMD EPYC, Intel Xeon).", "a search for a fragment's poses among spectators with the learned potential PET-MAD (141 atoms): 1,102 s on 16 vCPUs (Intel Xeon).", "rev-vdW-DF2 search for a saddle and its ends in our DFT code, with the learned potential PET-MAD choosing the steps, 2 runs (141 atoms): 1,659 to 2,614 s each on 16 vCPUs (AMD EPYC, Intel Xeon).", "r²SCAN+rVV10 single point on a slab in our DFT code, with a search for lower electronic states, 2 runs (120 to 141 atoms): 395 to 430 s each on 16 vCPUs (AMD EPYC).", "optB88-vdW single point on a slab in our DFT code, with a search for lower electronic states, 2 runs (120 to 141 atoms): 85 s each on 16 vCPUs (AMD EPYC).", "RPBE single point on a slab in our DFT code, with a search for lower electronic states, 2 runs (120 to 141 atoms): 63 to 65 s each on 16 vCPUs (AMD EPYC).", "rev-vdW-DF2 force constants of an adsorbate by finite differences in our DFT code, 4 runs (141 atoms): 1,205 to 1,986 s each on 16 vCPUs (AMD EPYC, Intel Xeon)."]}